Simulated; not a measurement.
{"formula": "SrCa2(PO4)2", "space_group": "R-3m", "property": "Seebeck coefficient against doping and temperature", "of": {"carriers": "electrons"}, "method": {"name": "Boltzmann equation at a constant relaxation time, on HSE06's bands with spin–orbit coupling", "program": "The DFT code and BoltzTraP2 26.3.1", "known_error": "In our only tests with gaps over 1 eV in r²SCAN, on three oxides and TiCoSb, whose gaps reach 2.2 eV, it fell short of all 14 measured coefficients, typically by a third. Our tests had bands that were fitted to HSE06's levels at fewer k-points."}, "notes": ["Each mass is that of one parabolic band with as many electrons and the same conductivity or Seebeck coefficient.", "The values without an axis are for grains of all orientations side by side.", "While one sign of carrier conducts, the coefficient depends on how the relaxation time changes with energy, and not on its length. The second set of values has scattering in proportion to the density of states, which in doped crystals missed measurements by more, nearly always falling short, and sometimes had the wrong sign.", "Doping only moves the Fermi level in the static crystal's bands, which is crude at 10²¹ per cm³. Phonon drag and polarons are left out, and whether the crystal can be so doped or so heated isn't calculated.", "The remaining notes are on the crystal's structure and ground state.", "The gap in r²SCAN is typically 20 to 30% too narrow, by our tests."], "caution": "Some of these results are doubtful; see the notes after them.", "structure": {"cell": {"a": 5.281, "c": 19.035}, "sites": [["Sr", "3a", 0, 0, 0], ["Ca", "6c", 0, 0, 0.2051], ["P", "6c", 0, 0, 0.408], ["O", "6c", 0, 0, 0.3272], ["O", "18h", 0.1587, 0.8413, 0.5643]], "relaxed_in": "r²SCAN", "starting_structure": "a calculated one, made by putting other elements into a structure from the Materials Project or the Crystallography Open Database and relaxing it with the learned potential PET-OMat"}, "values": {"net_doping_per_cm3": [1e+18, 1e+19, 1e+20, 1e+21], "seebeck_coefficient_microvolt_per_K": {"300 K": [-622, -424, -230, -67], "600 K": [-699, -501, -304, -120], "900 K": [-745, -547, -350, -161]}, "seebeck_coefficient_with_scattering_by_density_of_states_microvolt_per_K": {"300 K": [-557, -362, -188, -47], "600 K": [-656, -458, -264, -87], "900 K": [-702, -504, -307, -122]}, "seebeck_coefficient_by_axis_microvolt_per_K": {"a": {"300 K": [-629, -431, -238, -73], "600 K": [-710, -512, -315, -131], "900 K": [-759, -560, -363, -174]}, "c": {"300 K": [-610, -412, -218, -56], "600 K": [-679, -481, -284, -94], "900 K": [-716, -518, -320, -127]}}, "conductivity_over_relaxation_time_1e18_per_ohm_m_s": {"300 K": [0.022, 0.22, 2.2, 23], "600 K": [0.022, 0.22, 2.2, 22], "900 K": [0.022, 0.22, 2.1, 21]}, "conductivity_over_relaxation_time_by_axis_1e18_per_ohm_m_s": {"a": {"300 K": [0.02, 0.2, 2.1, 23], "600 K": [0.022, 0.22, 2.2, 23], "900 K": [0.022, 0.22, 2.2, 23]}, "c": {"300 K": [0.026, 0.26, 2.6, 22], "600 K": [0.023, 0.23, 2.3, 20], "900 K": [0.02, 0.2, 2.0, 17]}}, "fermi_level_above_the_conduction_band_bottom_eV": {"300 K": [-0.11, -0.05, 0.01, 0.15], "600 K": [-0.29, -0.17, -0.04, 0.13], "900 K": [-0.48, -0.3, -0.12, 0.11]}, "conductivity_mass_in_electron_masses": {"300 K": [1.3, 1.3, 1.3, 1.2], "600 K": [1.3, 1.3, 1.3, 1.3], "900 K": [1.3, 1.3, 1.3, 1.4]}, "seebeck_mass_in_electron_masses": {"300 K": [2.7, 2.7, 2.7, 2.3], "600 K": [2.5, 2.5, 2.4, 2.3], "900 K": [2.3, 2.3, 2.3, 2.3]}, "highest_power_factor_over_relaxation_time_1e10_W_per_m_K2_s": {"300 K": 14, "600 K": 33, "900 K": 54}, "doping_at_that_power_factor_per_cm3": {"300 K": 3e+20, "600 K": 6e+20, "900 K": 1e+21}, "seebeck_coefficient_at_that_power_factor_microvolt_per_K": {"300 K": -146, "600 K": -154, "900 K": -161}, "gap_of_these_bands_eV": 7.44}, "ground_state": {"method": "r²SCAN", "program": "dft", "energy_above_hull_meV_per_atom": 21, "magnetic_order": "none"}, "notes_on_the_results": {"notes": ["HSE06's levels were calculated at every k-point. A rough fit to them, from r²SCAN's bands, served only to choose the first of those k-points.", "The bands have a gap of 7.44 eV, against a gap of 6.12 eV in r²SCAN with spin–orbit coupling.", "Within 0.3 eV of their bottom, the conduction bands have minima at Γ (one valley) and at the zone-boundary point k = (0, 0, 1.5) (one valley, shared by 2 bands, 0.01 eV higher). Here k is in the reciprocal axes of the conventional cell. Valleys with a barrier of under 15 meV between them count as one. Where two bands cross, the interpolation can make the crossing look like a valley.", "The sums count the calculated bands' states within 1.2 eV of the band edges, with BoltzTraP2's limit on the Fermi function's argument (fd._FD_XMAX) set to 60. For the second set, our script finds the mean squared velocity at each energy in bins of 0.005 meV, on up to eight randomly shifted k-meshes.", "BoltzTraP2 interpolated the bands from 80 k-points that symmetry leaves distinct, and misses further points near the edges by about 1 meV. As a check, the sums were repeated with those further points in the interpolation, with other random shifts. That changes the given tables of Seebeck coefficients and conductivities by 2% or less, with a coefficient's size taken as at least 86 μV/K and at most 500.", "The highest power factor is sought among the dopings of 10¹⁷ to 10²¹ per cm³ that give the coefficient the carriers' own sign, and leave the Fermi level within 0.5 eV of the gap. At 900 K it is still rising at one of those limits."]}, "run_times": {"this_property": ["r²SCAN+SOC single point with band energies, 4 runs (13 atoms, 108 k-points): from 5 s (bands at 5 k-points) to 23 s (bands at 65 k-points) on 16 vCPUs, summing to 43 s.", "Gaussian-process model of a hybrid's correction to the bands, 5 runs: 1 to 3 s each on 4 vCPUs (AMD EPYC), summing to 10 s.", "HSE06+SOC single point with band energies, 4 runs (13 atoms, 25 k-points, light settings): from 52 s (bands at 20 k-points) to 3.1 min (bands at 26 k-points) on 16 vCPUs, summing to 7.2 min.", "HSE06+SOC single point with band energies, 2 runs (13 atoms, 25 k-points, light settings): 64 s (bands at 13 k-points) and 7.6 min (bands at 108 k-points) on 16 vCPUs (Intel Xeon).", "BoltzTraP2, band interpolation and Boltzmann transport, 2 runs (13 atoms, 12 bands): 23 s (80 irreducible k-points) and 32 s (104 irreducible k-points) on 4 vCPUs (AMD EPYC).", "BoltzTraP2, band interpolation and search for valleys (13 atoms, 12 bands, 80 irreducible k-points): 6 s on 4 vCPUs (AMD EPYC).", "Together these used 4.5 vCPU-hours."]}}